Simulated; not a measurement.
{"formula": "Fr3Rb2IO6", "space_group": "C2/m", "property": "refractive index and optical absorption", "method": {"name": "r²SCAN by independent particles, moved to HSE06's gap, without excitons, local fields, phonons or spin–orbit coupling", "program": "dft", "known_error": "In our tests on 54 crystals with direct gaps over 1.2 eV, it missed the refractive index measured below the gap by 3% on average, while Abbe numbers were about a quarter too high, and absorption near the edge was often only half the measured."}, "notes": ["If p, d or f levels of I form a band edge, spin–orbit coupling mixes them, which can brighten a weak or forbidden transition, though not one that parity forbids, and can shrink the spread between polarisations.", "The onsets share the error of HSE06's gap. In our tests on 150 semiconductors to which it gave 1 to 4 eV, HSE06 missed the measured gap by 0.3 eV on average, and was up to about 1 eV too narrow in ionic ones.", "The remaining notes are on the crystal's structure and ground state.", "Nearly all the compounds of Fr from which the hull is built are copies of like elements' compounds, so a missing competing phase is likelier than usual.", "The gap in r²SCAN is typically 20 to 30% too narrow, by our tests."], "values": {"refractive_index_at_long_wavelengths": 1.81, "electronic_permittivity": 3.28, "refractive_index_at_589_nm": 1.85, "refractive_index_at_589_nm_by_polarisation": {"nearly perpendicular to the bc plane": 1.83, "along b": 1.85, "at 5° from c": 1.86}, "birefringence_at_long_wavelengths": 0.022, "birefringence_at_589_nm": 0.028, "abbe_number": 31, "onset_of_direct_absorption_at_1_per_μm_eV": 3.68, "onset_above_band_gap_eV": 0.77, "onset_of_direct_absorption_at_10_per_μm_eV": 4.82, "direct_absorption_at_589_nm_per_μm": 0, "efficiency_of_an_ideal_solar_cell_0.5_μm_thick_by_direct_absorption_percent": 0.9}, "structure": {"cell": {"a": 6.859, "b": 11.946, "c": 6.836, "beta": 107.77}, "sites": [["Fr", "2a", 0, 0, 0], ["Fr", "4g", 0, 0.3292, 0], ["Rb", "4h", 0, 0.167, 0.5], ["I", "2d", 0, 0.5, 0.5], ["O", "4i", 0.3325, 0, 0.6813], ["O", "8j", 0.1702, 0.3868, 0.6638]], "relaxed_in": "r²SCAN", "starting_structure": "a guess, made by putting other elements into another crystal's structure, with its cell estimated from like compounds, by learned potentials and a fit to DFT's volumes"}, "ground_state": {"method": "r²SCAN", "program": "dft", "energy_above_hull_meV_per_atom": 4, "magnetic_order": "none"}, "notes_on_the_results": {"notes": ["Every transition is moved up by 0.89 eV, which makes the least direct gap 2.94 eV, as in HSE06. The band gap in HSE06 is 2.91 eV, and without phonons nothing is absorbed between the two.", "The transition across r²SCAN's least direct gap, at Γ, is forbidden or nearly so: its Kane energy 2|p|²/m is under 0.01 eV. The first transition at that point whose mean Kane energy is 1 eV or more lies 0.73 eV higher.", "Direct absorption that is under 1 per μm, but can still matter in a thick piece, begins at the least direct gap of 2.94 eV.", "Some polarisation reaches 1 per μm at 3.57 eV, and at 3.86 eV all of them do, a spread of 0.29 eV. The first polarisation lies at 39° from a and the last along b, 90° apart.", "Up to 10 eV, the mean ε₂, smoothed by 0.1 eV, has peaks of 1.1 at 5.0 eV and 3.7 at 9.4 eV.", "Sunlight (AM1.5G) offers 2.4 mA/cm² above the band gap of 2.91 eV, of which a film 500 nm thick on a mirror, with no reflection at its front, absorbs 0.4. With only the radiative loss of a perfect absorber with that gap, a film's efficiency would be 0.9%."]}, "run_times": {"this_property": ["HSE06 single point with band energies (12 atoms, 36 k-points, bands at 4 k-points): 13 s on 16 vCPUs (Intel Xeon).", "r²SCAN single point with independent-particle optics, 2 runs (12 atoms, 4×4×4 k-mesh): 19 s (1 k-point for the optics, 21 empty bands) and 22 min (51 empty bands, k·p interpolation between the k-points) on 4 vCPUs (Intel Xeon).", "Together these used 91 vCPU-minutes."]}}